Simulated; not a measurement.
{"material": "amorphous SiO₂/largely crystalline HfO₂ with an oxide layer of 75% Dy and 25% B", "family": "dipole layers between amorphous silica and largely crystalline hafnia", "design": {"dopant": "Dy", "codopant": "B", "share": 25}, "added_cations_1e14_per_cm2": {"B": 1.81, "Dy": 5.44}, "method": "Learned potentials made this structure. NEP89 quenched the two films, and PET-MAD relaxed them, and then, with every mass set to 25 u, melted the middle of the stack at 5000 K, held it at 3200 K for 4.5 ps, cooled it to 1400 K in 9 ps and then to 100 K, and relaxed it. r²SCAN in our DFT code at 500 eV (PAW, Γ point, dipole correction) then relaxed it for up to 12 steps, towards 0.12 eV/Å. Atoms tagged 0 stayed where the potentials put them, and those tagged 2 moved as one body. The undoped stacks' and crystalline oxides' values were calculated beforehand in our DFT code, with the same PAW files. A threshold shift is the vacuum step of a blank, which is the same stack with a layer of HfO₂, less this stack's. The learned potential is poor for open 4f shells, so it melted Y in place of Dy, and only the DFT relaxation tells the two apart. There Dy is trivalent, with its 4f electrons held in the core, so their levels are left out of the gap.", "check_against_measurements": "This method missed its check: for six elements, differences between mean shifts were 0.32 V off, where 0.25 was allowed and predicting no change gives 0.44. That supports a large change's direction, and not its size. The other quantities are unchecked. No measured shift was compared for B. Measured with Dy alone, in other stacks: about −0.25 V from a 1 nm cap, of which an unknown share reached the interface (Van Elshocht et al., Journal of Vacuum Science and Technology B 27, 209, 2009).", "limits": "There is no silicon channel, gate metal or fixed charge, and the layer was put at the interface by hand. The potentials have no explicit long-range electrostatics. PET-MAD's energies favour large dipoles more than r²SCAN's do, so it probably exaggerates differences between layers. The slab's free faces can set its gap. The melt's height is fixed by an assumed volume for each oxide, which the added thickness mostly repeats.", "note": "This is one small glass. Its step scatters from glass to glass by 0.6 to 1.2 V, depending on the layer, so only the mean of many is a prediction. A state's shares are as our DFT code divides it among the atoms, and another division would give other shares.", "caution": "Some of these results are doubtful; see the notes after them.", "zero_of_the_shifts": "The blank only adds HfO₂ to HfO₂, which should shift nothing, yet its vacuum step lies 0.26 ± 0.05 V from that of the stack with no layer, for an unknown cause. So the zero of these shifts is unsure by about that much, and those from the blank were mostly more negative than the measured ones. This layer's mean shift is negative from the blank and positive from the stack with no layer, so the calculation doesn't show which way it moves a threshold.", "threshold_shift_of_all_cells_V": {"mean": -0.259, "standard_error": 0.069, "cells": 128, "mean_from_the_stack_with_no_layer": 0.006}, "r2SCAN": {"vacuum_step_hafnia_less_silica_eV": -0.788, "slab_gap_eV": 4.398, "highest_filled_state_shares": {"Si": 0.0, "O": 0.94, "Hf": 0.01, "Dy": 0.04, "B": 0.0}, "lowest_empty_state_shares": {"Si": 0.0, "O": 0.39, "Hf": 0.61, "Dy": 0.0, "B": 0.0}, "threshold_shift_V": -0.828, "largest_force_left_eV_per_angstrom": 0.114, "dopants": {"B": {"effective_coordination_number": 2.97, "oxygen_bond_angstrom": 1.375, "share_of_its_oxygens_on_Si": 0.33, "share_of_its_oxygens_on_Hf": 0.5}, "Dy": {"effective_coordination_number": 5.13, "oxygen_bond_angstrom": 2.242, "share_of_its_oxygens_on_Si": 0.44, "share_of_its_oxygens_on_Hf": 0.59}}, "Si_O_Si_bridges": 42, "oxygens_on_one_Si": 12, "O_O_bonds": 0}, "structure_from_the_learned_potentials": {"cell_angstrom": [10.5, 10.5, 29.0], "elements": "Si O Si O O O O O O Si O O O O Si Si O Si O Si O O O O Si O Si Si O O Si O O Si Si Si O O O Si O Si O O O Si Si Si Si O O O O O O O O O O O Si Si O O Si O O Si O O O O Hf O O O O O O O O O O O Hf Hf Hf O Hf O O O O O Hf Hf O O Hf O Hf O O O Hf O O O O Hf Hf O O Hf O O O O Hf Hf O O Hf Hf O O Hf O O Hf O O O Hf Hf O O O Hf O Hf O Hf O O Dy Dy Dy Dy Dy O O O O O B O B Dy O O O O O", "tags": "11101010110010101110000110000110000010011010110111100110111000100001110011112122211211121222111221212222121122212221211121121112211112211221222211111111111111111111", "positions_angstrom": [[4.284, 8.333, 11.986], [10.06, 1.236, 10.093], [1.579, 8.563, 13.171], [9.895, 1.526, 6.167], [6.242, 8.87, 18.796], [2.95, 8.216, 5.444], [1.495, 7.659, 11.775], [3.954, 6.67, 8.869], [5.456, 4.344, 13.017], [8.981, 2.289, 10.688], [7.539, 0.433, 5.398], [5.524, 9.154, 5.37], [0.91, 7.466, 14.188], [8.316, 4.594, 7.81], [6.239, 9.745, 10.601], [4.426, 3.384, 8.692], [3.675, 2.081, 12.431], [7.301, 4.247, 9.021], [1.922, 2.24, 10.471], [0.412, 2.685, 6.71], [1.203, 8.597, 7.356], [1.874, 0.763, 8.334], [1.94, 2.366, 6.293], [7.678, 5.302, 10.222], [4.693, 5.709, 13.441], [10.326, 4.081, 6.145], [7.068, 9.426, 5.84], [8.041, 10.284, 8.439], [0.317, 2.795, 8.338], [4.539, 6.744, 12.199], [3.005, 3.075, 11.328], [9.375, 7.399, 7.39], [2.1, 6.208, 6.939], [9.219, 7.242, 5.772], [4.06, 9.236, 6.099], [2.875, 1.327, 7.144], [9.708, 3.7, 10.97], [3.12, 4.274, 8.364], [8.546, 5.795, 5.447], [8.85, 5.047, 11.365], [5.749, 9.093, 12.053], [1.636, 7.568, 6.166], [5.918, 8.48, 9.59], [5.764, 4.244, 8.339], [6.533, 3.762, 16.202], [8.413, 1.541, 13.717], [8.265, 1.59, 6.275], [4.411, 8.195, 9.108], [0.671, 6.987, 10.573], [4.381, 3.224, 10.32], [7.764, 10.064, 10.017], [0.289, 7.352, 5.24], [3.415, 0.221, 6.1], [10.034, 6.153, 11.395], [3.627, 8.655, 10.488], [9.588, 9.929, 8.104], [2.414, 5.745, 17.809], [5.575, 0.689, 10.606], [8.385, 1.669, 12.065], [7.849, 1.303, 7.854], [10.303, 8.498, 8.153], [2.657, 5.803, 8.413], [1.501, 6.058, 9.536], [7.112, 9.356, 7.472], [8.732, 4.411, 6.266], [4.313, 8.902, 7.65], [8.168, 8.371, 5.238], [0.947, 1.695, 9.333], [1.066, 10.049, 13.361], [10.457, 8.129, 9.702], [4.19, 2.051, 7.79], [7.878, 3.098, 5.774], [4.307, 9.751, 18.179], [4.172, 8.664, 16.596], [7.411, 3.155, 19.34], [9.453, 2.381, 14.623], [0.711, 4.188, 23.761], [0.571, 8.674, 16.776], [4.213, 4.188, 23.761], [0.712, 9.437, 23.761], [9.464, 1.779, 21.752], [4.11, 2.917, 19.242], [1.167, 2.909, 13.953], [7.712, 9.436, 23.76], [7.703, 10.162, 18.301], [10.081, 7.192, 15.872], [5.751, 7.059, 19.577], [4.214, 9.437, 23.761], [2.451, 6.691, 19.593], [5.963, 9.754, 21.941], [5.961, 1.781, 21.752], [9.464, 9.754, 21.94], [7.73, 6.22, 19.872], [3.867, 8.13, 19.276], [0.71, 4.431, 17.479], [2.462, 8.286, 23.332], [4.209, 6.997, 23.699], [0.68, 5.72, 20.129], [9.464, 3.037, 23.334], [7.485, 10.445, 16.209], [4.213, 5.622, 22.231], [7.715, 4.188, 23.762], [7.715, 6.995, 23.702], [4.214, 1.747, 23.708], [9.677, 7.074, 19.62], [2.462, 4.506, 21.943], [8.362, 5.75, 15.688], [4.261, 0.473, 20.143], [9.464, 4.501, 21.939], [5.963, 3.037, 23.335], [9.464, 8.286, 23.332], [7.699, 0.675, 20.053], [0.713, 6.995, 23.705], [4.214, 0.375, 22.236], [2.457, 7.032, 21.748], [4.22, 5.801, 20.182], [0.714, 1.746, 23.707], [0.597, 5.357, 15.648], [5.813, 2.045, 19.689], [0.543, 9.804, 18.37], [2.465, 1.784, 21.753], [4.027, 1.161, 15.406], [9.519, 2.202, 19.463], [2.463, 3.039, 23.336], [0.643, 0.661, 20.123], [0.991, 8.213, 19.538], [2.524, 1.741, 19.626], [5.964, 4.504, 21.943], [5.964, 7.03, 21.749], [7.145, 4.75, 14.552], [9.516, 0.783, 18.062], [1.082, 3.013, 19.086], [5.83, 0.838, 18.013], [7.714, 0.372, 22.234], [0.712, 5.624, 22.232], [2.441, 0.215, 18.196], [8.645, 8.524, 15.392], [7.713, 1.745, 23.703], [0.714, 0.374, 22.235], [9.452, 3.711, 18.122], [7.715, 5.621, 22.232], [9.466, 7.03, 21.75], [5.963, 8.287, 23.331], [2.464, 9.758, 21.944], [0.709, 2.766, 16.264], [5.86, 2.358, 11.909], [4.149, 6.58, 16.391], [5.925, 1.674, 15.932], [2.519, 1.073, 14.0], [1.372, 5.214, 13.581], [2.481, 4.456, 11.864], [9.09, 8.82, 18.82], [7.572, 2.816, 9.905], [3.26, 8.821, 13.167], [6.949, 2.233, 13.972], [8.207, 9.77, 15.222], [8.27, 4.854, 12.832], [0.286, 2.706, 14.988], [7.67, 4.908, 17.782], [8.43, 10.467, 14.034], [9.865, 6.246, 17.795], [3.347, 5.649, 14.363], [5.755, 6.145, 17.838], [5.742, 6.242, 14.62]]}, "structure_after_r2SCAN": {"cell_angstrom": [10.5, 10.5, 29.0], "elements": "Si O Si O O O O O O Si O O O O Si Si O Si O Si O O O O Si O Si Si O O Si O O Si Si Si O O O Si O Si O O O Si Si Si Si O O O O O O O O O O O Si Si O O Si O O Si O O O O Hf O O O O O O O O O O O Hf Hf Hf O Hf O O O O O Hf Hf O O Hf O Hf O O O Hf O O O O Hf Hf O O Hf O O O O Hf Hf O O Hf Hf O O Hf O O Hf O O O Hf Hf O O O Hf O Hf O Hf O O Dy Dy Dy Dy Dy O O O O O B O B Dy O O O O O", "tags": "11101010110010101110000110000110000010011010110111100110111000100001110011112122211211121222111221212222121122212221211121121112211112211221222211111111111111111111", "positions_angstrom": [[4.352, 8.224, 11.959], [10.032, 1.218, 10.055], [1.682, 8.51, 13.175], [9.895, 1.526, 6.167], [6.166, 8.644, 18.6], [2.95, 8.216, 5.444], [1.516, 7.665, 11.734], [3.954, 6.67, 8.869], [5.459, 4.237, 12.908], [8.961, 2.294, 10.618], [7.539, 0.433, 5.398], [5.524, 9.154, 5.37], [0.931, 7.397, 14.118], [8.316, 4.594, 7.81], [6.261, 9.648, 10.575], [4.426, 3.384, 8.692], [3.616, 2.064, 12.466], [7.292, 4.262, 9.012], [1.883, 2.205, 10.485], [0.412, 2.685, 6.71], [1.203, 8.597, 7.356], [1.874, 0.763, 8.334], [1.94, 2.366, 6.293], [7.69, 5.33, 10.19], [4.648, 5.584, 13.306], [10.326, 4.081, 6.145], [7.068, 9.426, 5.84], [8.041, 10.284, 8.439], [0.317, 2.795, 8.338], [4.6, 6.623, 12.057], [2.992, 3.027, 11.314], [9.375, 7.399, 7.39], [2.1, 6.208, 6.939], [9.219, 7.242, 5.772], [4.06, 9.236, 6.099], [2.875, 1.327, 7.144], [9.697, 3.699, 10.876], [3.12, 4.274, 8.364], [8.546, 5.795, 5.447], [8.857, 5.038, 11.32], [5.821, 8.983, 12.029], [1.636, 7.568, 6.166], [5.959, 8.387, 9.555], [5.764, 4.244, 8.339], [6.543, 3.594, 16.021], [8.358, 1.449, 13.599], [8.265, 1.59, 6.275], [4.434, 8.18, 9.098], [0.673, 6.998, 10.552], [4.366, 3.13, 10.297], [7.776, 10.02, 10.01], [0.289, 7.352, 5.24], [3.415, 0.221, 6.1], [10.075, 6.121, 11.393], [3.684, 8.649, 10.489], [9.588, 9.929, 8.104], [2.318, 5.505, 17.568], [5.537, 0.561, 10.547], [8.346, 1.661, 11.968], [7.849, 1.303, 7.854], [10.303, 8.498, 8.153], [2.657, 5.803, 8.413], [1.483, 6.072, 9.506], [7.112, 9.356, 7.472], [8.732, 4.411, 6.266], [4.313, 8.902, 7.65], [8.168, 8.371, 5.238], [0.933, 1.68, 9.327], [1.248, 10.019, 13.382], [10.428, 8.132, 9.705], [4.19, 2.051, 7.79], [7.878, 3.098, 5.774], [4.26, 9.551, 17.911], [4.22, 8.551, 16.288], [7.408, 2.915, 19.142], [9.297, 2.421, 14.486], [0.648, 3.947, 23.532], [0.608, 8.379, 16.672], [4.149, 3.947, 23.532], [0.649, 9.196, 23.532], [9.401, 1.538, 21.522], [4.084, 2.675, 19.031], [0.906, 2.994, 13.535], [7.649, 9.195, 23.531], [7.648, 9.901, 18.068], [10.046, 7.006, 15.723], [5.681, 6.824, 19.34], [4.15, 9.196, 23.532], [2.377, 6.438, 19.364], [5.9, 9.513, 21.712], [5.898, 1.54, 21.523], [9.4, 9.512, 21.711], [7.665, 5.979, 19.651], [3.774, 7.826, 18.848], [0.664, 4.18, 17.201], [2.398, 8.045, 23.103], [4.146, 6.756, 23.47], [0.618, 5.46, 19.909], [9.4, 2.796, 23.105], [7.44, 10.265, 15.984], [4.15, 5.381, 22.002], [7.651, 3.946, 23.533], [7.652, 6.754, 23.472], [4.151, 1.506, 23.479], [9.626, 6.832, 19.418], [2.399, 4.265, 21.714], [8.272, 5.695, 15.593], [4.208, 0.238, 19.912], [9.4, 4.26, 21.71], [5.9, 2.795, 23.106], [9.4, 8.045, 23.103], [7.653, 0.419, 19.816], [0.649, 6.754, 23.476], [4.151, 0.134, 22.006], [2.394, 6.791, 21.518], [4.144, 5.581, 19.952], [0.65, 1.505, 23.478], [0.464, 5.138, 15.38], [5.787, 1.802, 19.482], [0.495, 9.558, 18.213], [2.401, 1.543, 21.524], [3.907, 1.143, 15.472], [9.479, 1.948, 19.193], [2.399, 2.797, 23.107], [0.585, 0.45, 19.9], [0.912, 7.974, 19.4], [2.491, 1.512, 19.402], [5.901, 4.263, 21.714], [5.9, 6.789, 21.52], [7.098, 4.699, 14.444], [9.474, 0.513, 17.826], [1.043, 2.764, 18.787], [5.81, 0.601, 17.813], [7.651, 0.131, 22.005], [0.649, 5.382, 22.002], [2.377, -0.03, 18.002], [8.705, 8.407, 15.2], [7.65, 1.504, 23.474], [0.651, 0.133, 22.006], [9.411, 3.365, 17.735], [7.652, 5.38, 22.003], [9.403, 6.788, 21.52], [5.899, 8.046, 23.102], [2.401, 9.517, 21.715], [0.835, 2.544, 15.828], [5.814, 2.231, 11.845], [4.076, 6.454, 16.241], [5.875, 1.528, 15.804], [2.344, 1.249, 14.137], [1.299, 5.228, 13.326], [2.552, 4.477, 11.721], [9.025, 8.549, 18.574], [7.542, 2.823, 9.863], [3.351, 8.598, 13.18], [6.827, 1.942, 13.838], [8.249, 9.648, 15.034], [8.28, 4.812, 12.776], [0.163, 2.725, 14.648], [7.663, 4.688, 17.627], [8.576, 10.389, 13.897], [9.843, 5.948, 17.62], [3.285, 5.519, 14.198], [5.714, 5.917, 17.616], [5.663, 6.132, 14.512]]}, "notes_on_the_results": {"known_limit": "Where our DFT code holds a lanthanide's 4f shell in the core, it uses pslibrary's PAW files with an added f projector. That projector was set by agreement with VASP, so a repeat in VASP isn't wholly independent. "}, "run_times": ["melt and quench of 2 cells with the learned potential PET-MAD, 64 runs (164 atoms): 3,274 to 5,510 s each on 4 vCPUs (AMD EPYC).", "r²SCAN relaxation in our DFT code, 128 runs (164 atoms): 138 to 979 s each on 16 vCPUs (AMD EPYC, Intel Xeon).", "HSE06 single point in our DFT code, 4 runs (164 atoms): 504 to 807 s each on 16 vCPUs (AMD EPYC)."]}